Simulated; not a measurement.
{"formula": "Cs2SiAs2", "space_group": "Ibam", "property": "dielectric response", "method": {"name": "r²SCAN perturbation theory for the field, and r²SCAN+rVV10 finite displacements for the vibrations, at 0 K", "program": "dft", "known_error": "In our tests against measurements, in r²SCAN, electronic permittivities of main-group and closed-shell compounds were typically 4% too high (65 crystals), and static ones under 20 were 4% off (85, mostly measured at room temperature)."}, "notes": ["In our tests on crystals that have gaps under 1.5 eV and no Pb or Bi, the electronic permittivity was up to 40% off.", "The indices and the reflectance, at normal incidence, hold well below the gap and above the vibrations, and the polarisability is by Clausius and Mossotti's relation. A single permittivity is a mean over directions, and the single index and the reflectance follow from the mean electronic permittivity. The principal indices are listed lowest first, and the birefringence is their spread.", "Tensors have x along a and y in the plane of a and b, and a Born tensor is that of the atom at its site's listed position, with a row for each direction of the field.", "The listed frequencies are harmonic, at Γ and transverse, with each degenerate set given once. Stability away from Γ wasn't calculated.", "The remaining notes are on the crystal's structure and ground state.", "The gap in r²SCAN+rVV10 is typically 20 to 30% too narrow, by our tests."], "values": {"static_permittivity": 9.24, "electronic_permittivity": 5.59, "ionic_permittivity": 3.64, "refractive_index": 2.37, "principal_refractive_indices": [2.174, 2.189, 2.695], "birefringence": 0.521, "reflectance_below_the_gap": 0.165, "electronic_polarisability_Å3_per_formula_unit": 25.2, "static_permittivity_tensor": [[8.21, 0, 0], [0, 7.32, 0], [0, 0, 12.2]], "electronic_permittivity_tensor": [[4.79, 0, 0], [0, 4.73, 0], [0, 0, 7.26]], "born_charges_e": [{"site": "Cs", "mean": 1.29, "tensor": [[1.34, 0.36, 0], [0.26, 1.25, 0], [0, 0, 1.28]]}, {"site": "Si", "mean": 1.72, "tensor": [[0.56, 0, 0], [0, 0.65, 0], [0, 0, 3.96]]}, {"site": "As", "mean": -2.15, "tensor": [[-1.62, -0.46, 0], [-0.48, -1.58, 0], [0, 0, -3.27]]}], "infrared_active_frequencies_cm-1": [44, 53, 72, 86, 93, 102, 121, 344, 373, 392], "permittivity_that_each_adds": [0.24, 0.22, 0.99, 0.85, 0.58, 0.04, 0.03, 0.65, 0.03, 0.03], "other_optical_frequencies_cm-1": [43, 47, 48, 61, 62, 64, 71, 73, 91, 137, 138, 187, 193, 219, 320, 322, 409], "highest_polar_longitudinal_frequency_cm-1": 395}, "structure": {"cell": {"a": 7.54, "b": 14.451, "c": 6.415}, "sites": [["Cs", "8j", 0.163, 0.3531, 0], ["Si", "4a", 0, 0, 0.25], ["As", "8j", 0.1564, 0.0911, 0]], "relaxed_in": "r²SCAN+rVV10", "starting_structure": "a measured one from the Crystallography Open Database"}, "ground_state": {"method": "r²SCAN+rVV10", "program": "dft", "energy_above_hull_meV_per_atom": 0, "magnetic_order": "none"}, "notes_on_the_results": {"notes": ["Of the 3.64 that the ions add to the mean permittivity, 0.99 comes from the vibration at 72 cm⁻¹ (kinetic energy 49% As, 40% Cs and 10% Si), 0.85 from that at 86 cm⁻¹ (49% Cs and 47% As) and 0.65 from that at 344 cm⁻¹ (83% Si and 17% As). The lowest vibration that adds 0.1 or more is at 44 cm⁻¹ (89% Cs), and adds 0.24. The polar vibrations' mean frequency, weighted by what each adds and taken over inverse squares, is 79 cm⁻¹.", "The lowest optical vibration's kinetic energy is 88% Cs and 12% As, and the highest one's 91% Si.", "The structure's symmetry forbids piezoelectricity."]}, "run_times": {"this_property": ["r²SCAN+rVV10 finite-difference Γ-point phonons with their ground state (10 atoms, 48 k-points): 43 s on 16 vCPUs (AMD EPYC).", "r²SCAN DFPT permittivity and Born charges with their ground state (10 atoms, 48 k-points, further k-points of its own for the field's response): 22 s on 16 vCPUs (AMD EPYC).", "Together these used 17 vCPU-minutes."]}}